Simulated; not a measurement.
{"material": "amorphous SiO₂/largely crystalline HfO₂ with an oxide layer of 75% Cs and 25% Pb", "family": "dipole layers between amorphous silica and largely crystalline hafnia", "design": {"dopant": "Cs", "codopant": "Pb", "share": 25}, "added_cations_1e14_per_cm2": {"Cs": 5.44, "Pb": 1.81}, "method": "Learned potentials made this structure. NEP89 quenched the two films, and PET-MAD relaxed them, and then, with every mass set to 25 u, melted the middle of the stack at 5000 K, held it at 3200 K for 4.5 ps, cooled it to 1400 K in 9 ps and then to 100 K, and relaxed it. r²SCAN at 500 eV (PAW, Γ point, dipole correction) then relaxed it for up to 12 steps, towards 0.12 eV/Å. Atoms tagged 0 stayed where the potentials put them, and those tagged 2 moved as one body. The undoped stacks' and crystalline oxides' values were calculated beforehand in the DFT code, with the same PAW files. A threshold shift is the vacuum step of a blank, which is the same stack with a layer of HfO₂, less this stack's.", "check_against_measurements": "This method missed its check: for six elements, differences between mean shifts were 0.32 V off, where 0.25 was allowed and predicting no change gives 0.44. That supports a large change's direction, and not its size. The other quantities are unchecked. No measured shift was compared for Cs. No measured shift was compared for Pb.", "limits": "There is no silicon channel, gate metal or fixed charge, and the layer was put at the interface by hand. The potentials have no explicit long-range electrostatics. PET-MAD's energies favour large dipoles more than r²SCAN's do, so it probably exaggerates differences between layers. The slab's free faces can set its gap. The melt's height is fixed by an assumed volume for each oxide, which the added thickness mostly repeats.", "note": "This is one small glass. Its step scatters from glass to glass by 0.6 to 1.2 V, depending on the layer, so only the mean of many is a prediction. A state's shares are as the DFT code divides it among the atoms, and another division would give other shares.", "zero_of_the_shifts": "The blank only adds HfO₂ to HfO₂, which should shift nothing, yet its vacuum step lies 0.26 ± 0.05 V from that of the stack with no layer, for an unknown cause. So the zero of these shifts is unsure by about that much, and those from the blank were mostly more negative than the measured ones.", "threshold_shift_of_all_cells_V": {"mean": -2.036, "standard_error": 0.105, "cells": 127, "mean_from_the_stack_with_no_layer": -1.767}, "r2SCAN": {"vacuum_step_hafnia_less_silica_eV": -0.149, "slab_gap_eV": 3.961, "highest_filled_state_shares": {"Si": 0.02, "O": 0.7, "Hf": 0.03, "Cs": 0.01, "Pb": 0.24}, "lowest_empty_state_shares": {"Si": 0.27, "O": 0.67, "Hf": 0.02, "Cs": 0.04, "Pb": 0.0}, "threshold_shift_V": -1.873, "largest_force_left_eV_per_angstrom": 0.074, "dopants": {"Cs": {"effective_coordination_number": 6.71, "oxygen_bond_angstrom": 3.164, "share_of_its_oxygens_on_Si": 0.56, "share_of_its_oxygens_on_Hf": 0.47}, "Pb": {"effective_coordination_number": 3.25, "oxygen_bond_angstrom": 2.269, "share_of_its_oxygens_on_Si": 0.57, "share_of_its_oxygens_on_Hf": 0.43}}, "Si_O_Si_bridges": 45, "oxygens_on_one_Si": 6, "O_O_bonds": 0}, "structure_from_the_learned_potentials": {"cell_angstrom": [10.5, 10.5, 30.0], "elements": "Si O Si O Si O Si Si O O O Si O Si O O O Si O O O O Si O Si O O O O Si O O O O O O Si Si Si Si Si O O O O O Si O O O O O O O O O Si O O O Si Si O O O Si O Si O O Si Si O O Hf Hf O O Hf O Hf O O O O Hf Hf O Hf O Hf O O Hf O O O O O Hf O Hf O O O O Hf O O O O Hf O O Hf O O Hf Hf O O Hf O Hf Hf O Hf O O O Hf O O O Hf O O O O O O Hf Hf O O Cs O Pb Cs Cs Cs O Cs O Pb O Cs", "tags": "0101000011111101111111011001100100101110100001111000001000010100110100101212211221211221122211122111212111112212111122111222121212212212221212221111111111111", "positions_angstrom": [[3.743, 9.258, 7.122], [5.874, 3.766, 10.357], [0.996, 9.025, 6.281], [5.54, 0.575, 13.308], [5.669, 6.847, 7.288], [3.729, 0.395, 7.336], [1.188, 6.043, 5.962], [9.689, 3.949, 5.73], [8.57, 9.025, 12.283], [1.93, 8.068, 12.26], [7.911, 4.295, 12.05], [8.715, 1.453, 9.153], [1.166, 7.445, 9.845], [1.58, 4.101, 10.85], [6.398, 7.084, 8.714], [8.065, 6.603, 13.427], [3.917, 10.485, 15.334], [7.182, 5.726, 12.391], [0.452, 4.519, 9.675], [8.922, 0.397, 10.365], [5.716, 5.524, 12.937], [1.048, 3.19, 11.992], [3.985, 4.706, 6.083], [7.027, 1.93, 11.805], [4.472, 9.948, 13.915], [5.349, 4.508, 5.157], [6.988, 3.467, 6.991], [8.494, 2.917, 9.87], [3.4, 10.056, 12.647], [10.188, 5.199, 8.396], [9.614, 4.097, 7.357], [0.755, 10.364, 12.802], [8.946, 6.193, 8.68], [3.477, 3.138, 6.321], [1.953, 5.601, 11.516], [4.702, 2.614, 8.403], [5.832, 0.84, 11.738], [9.2, 7.716, 13.041], [4.501, 2.907, 9.978], [4.295, 1.884, 7.018], [7.321, 3.272, 10.946], [2.595, 9.152, 5.973], [4.532, 5.652, 7.333], [8.241, 4.316, 5.025], [0.747, 9.041, 7.892], [3.086, 3.657, 10.215], [1.128, 6.97, 11.388], [8.298, 8.529, 9.688], [10.121, 6.891, 11.946], [8.18, 1.117, 5.986], [0.695, 7.567, 5.614], [9.844, 1.242, 7.996], [0.072, 10.287, 5.793], [0.232, 5.026, 5.144], [4.629, 1.528, 10.877], [2.716, 5.594, 5.558], [6.854, 4.629, 5.839], [5.634, 1.477, 6.206], [7.288, 1.22, 8.397], [6.482, 10.017, 11.022], [9.772, 1.103, 6.344], [8.07, 9.609, 10.861], [5.046, 8.304, 6.786], [3.22, 8.6, 8.515], [7.339, 6.475, 10.936], [7.817, 7.006, 9.494], [6.85, 6.189, 6.349], [1.716, 8.802, 9.159], [0.929, 5.877, 7.572], [10.278, 2.436, 5.546], [1.945, 9.72, 12.011], [7.044, 1.832, 6.901], [1.672, 1.697, 21.026], [3.04, 3.05, 22.963], [5.572, 8.727, 19.658], [1.791, 6.542, 24.549], [5.894, 4.796, 24.973], [9.919, 8.014, 14.413], [2.433, 10.247, 20.953], [0.645, 4.792, 24.975], [1.792, 3.044, 24.549], [7.051, 7.323, 19.946], [8.29, 3.043, 22.963], [6.826, 10.076, 20.399], [9.551, 4.685, 21.191], [9.703, 8.292, 23.445], [7.042, 3.044, 24.549], [2.462, 4.55, 16.904], [3.348, 2.978, 20.88], [0.647, 8.292, 24.969], [4.454, 8.296, 23.445], [5.569, 10.046, 23.159], [4.128, 4.829, 21.312], [3.629, 6.211, 17.501], [10.127, 0.415, 16.002], [0.647, 1.294, 24.972], [8.288, 6.547, 22.962], [9.411, 1.418, 21.264], [3.19, 7.867, 16.574], [0.751, 8.042, 19.341], [3.088, 4.798, 24.921], [8.638, 6.562, 20.698], [0.317, 6.54, 23.159], [4.19, 1.218, 21.34], [4.605, 6.808, 19.155], [3.88, 2.873, 18.938], [8.783, 10.113, 20.63], [9.515, 8.282, 21.272], [0.319, 3.044, 23.159], [3.038, 10.043, 22.961], [5.175, 8.513, 13.969], [9.704, 4.792, 23.446], [2.193, 1.136, 17.43], [0.083, 2.441, 18.661], [0.134, 0.417, 17.882], [4.454, 8.255, 21.336], [8.339, 1.298, 24.921], [1.79, 10.042, 24.546], [3.421, 9.752, 17.263], [1.736, 3.987, 19.978], [1.862, 8.175, 21.065], [9.704, 1.295, 23.445], [5.896, 1.294, 24.974], [7.04, 6.545, 24.548], [0.082, 2.971, 20.624], [3.089, 8.294, 24.919], [3.297, 6.679, 20.754], [3.088, 1.296, 24.914], [0.586, 10.084, 19.976], [8.336, 4.795, 24.917], [4.454, 4.796, 23.446], [9.71, 6.83, 19.079], [8.339, 8.295, 24.921], [8.288, 10.046, 22.964], [2.113, 3.052, 18.115], [5.568, 3.045, 23.16], [3.039, 6.545, 22.962], [5.897, 8.297, 24.972], [2.106, 6.586, 19.064], [0.315, 10.043, 23.159], [5.326, 9.378, 17.755], [4.456, 1.294, 23.443], [7.042, 10.045, 24.55], [5.568, 6.546, 23.158], [1.879, 9.887, 10.362], [6.708, 2.357, 19.507], [1.16, 9.116, 17.669], [0.987, 9.491, 14.968], [4.51, 7.35, 10.877], [9.483, 1.812, 13.447], [4.691, 3.005, 15.033], [5.06, 5.772, 16.217], [0.658, 5.017, 14.42], [3.454, 9.769, 19.34], [4.212, 6.568, 14.321], [8.886, 10.334, 18.662], [7.713, 8.041, 16.56]]}, "structure_after_r2SCAN": {"cell_angstrom": [10.5, 10.5, 30.0], "elements": "Si O Si O Si O Si Si O O O Si O Si O O O Si O O O O Si O Si O O O O Si O O O O O O Si Si Si Si Si O O O O O Si O O O O O O O O O Si O O O Si Si O O O Si O Si O O Si Si O O Hf Hf O O Hf O Hf O O O O Hf Hf O Hf O Hf O O Hf O O O O O Hf O Hf O O O O Hf O O O O Hf O O Hf O O Hf Hf O O Hf O Hf Hf O Hf O O O Hf O O O Hf O O O O O O Hf Hf O O Cs O Pb Cs Cs Cs O Cs O Pb O Cs", "tags": "0101000011111101111111011001100100101110100001111000001000010100110100101212211221211221122211122111212111112212111122111222121212212212221212221111111111111", "positions_angstrom": [[3.743, 9.258, 7.122], [5.901, 3.785, 10.325], [0.996, 9.025, 6.281], [5.558, 0.578, 13.275], [5.669, 6.847, 7.288], [3.729, 0.395, 7.336], [1.188, 6.043, 5.962], [9.689, 3.949, 5.73], [8.52, 9.036, 12.278], [1.949, 8.059, 12.236], [7.952, 4.307, 12.024], [8.716, 1.456, 9.157], [1.177, 7.427, 9.837], [1.58, 4.092, 10.834], [6.398, 7.084, 8.714], [8.063, 6.605, 13.425], [3.947, 10.49, 15.277], [7.197, 5.718, 12.387], [0.457, 4.52, 9.657], [8.929, 0.394, 10.359], [5.731, 5.485, 12.91], [1.047, 3.121, 11.919], [3.985, 4.706, 6.083], [7.046, 1.94, 11.779], [4.489, 9.947, 13.86], [5.349, 4.508, 5.157], [6.988, 3.467, 6.991], [8.508, 2.926, 9.847], [3.407, 10.07, 12.602], [10.188, 5.199, 8.396], [9.614, 4.097, 7.357], [0.748, 10.332, 12.797], [8.946, 6.193, 8.68], [3.477, 3.138, 6.321], [1.891, 5.581, 11.542], [4.702, 2.614, 8.403], [5.838, 0.864, 11.714], [9.177, 7.742, 13.044], [4.514, 2.937, 9.977], [4.295, 1.884, 7.018], [7.34, 3.283, 10.933], [2.595, 9.152, 5.973], [4.532, 5.652, 7.333], [8.241, 4.316, 5.025], [0.747, 9.041, 7.892], [3.108, 3.711, 10.2], [1.111, 6.973, 11.391], [8.296, 8.534, 9.677], [10.098, 6.944, 11.928], [8.18, 1.117, 5.986], [0.695, 7.567, 5.614], [9.844, 1.242, 7.996], [0.072, 10.287, 5.793], [0.232, 5.026, 5.144], [4.638, 1.558, 10.86], [2.716, 5.594, 5.558], [6.854, 4.629, 5.839], [5.634, 1.477, 6.206], [7.288, 1.22, 8.397], [6.469, 10.045, 10.967], [9.772, 1.103, 6.344], [8.05, 9.618, 10.849], [5.046, 8.304, 6.786], [3.22, 8.6, 8.515], [7.336, 6.479, 10.933], [7.817, 7.009, 9.499], [6.85, 6.189, 6.349], [1.715, 8.791, 9.164], [0.929, 5.877, 7.572], [10.278, 2.436, 5.546], [1.946, 9.714, 12.002], [7.044, 1.832, 6.901], [1.857, 1.82, 20.996], [3.233, 3.171, 22.917], [5.76, 8.921, 19.603], [1.984, 6.663, 24.504], [6.088, 4.918, 24.927], [9.894, 8.052, 14.41], [2.636, 10.37, 20.921], [0.838, 4.914, 24.93], [1.985, 3.165, 24.503], [7.28, 7.527, 19.903], [8.482, 3.165, 22.918], [7.001, 10.297, 20.32], [9.715, 4.79, 21.138], [9.896, 8.413, 23.399], [7.234, 3.166, 24.504], [2.621, 4.642, 16.861], [3.51, 3.11, 20.831], [0.84, 8.414, 24.924], [4.647, 8.417, 23.399], [5.762, 10.167, 23.114], [4.339, 4.945, 21.264], [3.817, 6.285, 17.506], [10.326, 0.469, 15.973], [0.84, 1.416, 24.926], [8.482, 6.669, 22.917], [9.59, 1.51, 21.195], [3.38, 7.908, 16.549], [0.949, 8.148, 19.335], [3.281, 4.919, 24.876], [8.834, 6.698, 20.657], [0.51, 6.662, 23.114], [4.37, 1.353, 21.289], [4.831, 6.939, 19.113], [4.072, 3.051, 18.882], [8.944, 10.208, 20.567], [9.741, 8.399, 21.214], [0.512, 3.166, 23.113], [3.231, 10.165, 22.916], [5.171, 8.502, 13.874], [9.897, 4.914, 23.4], [2.4, 1.225, 17.417], [0.259, 2.516, 18.611], [0.342, 0.494, 17.852], [4.685, 8.391, 21.295], [8.532, 1.419, 24.875], [1.983, 10.164, 24.501], [3.578, 9.81, 17.235], [1.902, 4.091, 19.931], [2.082, 8.297, 21.035], [9.897, 1.416, 23.4], [6.089, 1.416, 24.929], [7.233, 6.666, 24.502], [0.262, 3.074, 20.57], [3.282, 8.416, 24.874], [3.53, 6.818, 20.722], [3.281, 1.418, 24.869], [0.821, 10.204, 19.929], [8.528, 4.917, 24.872], [4.647, 4.917, 23.4], [9.928, 6.899, 19.052], [8.532, 8.416, 24.876], [8.481, 10.167, 22.918], [2.29, 3.152, 18.073], [5.761, 3.166, 23.115], [3.232, 6.666, 22.917], [6.09, 8.419, 24.926], [2.319, 6.688, 19.052], [0.508, 10.165, 23.114], [5.503, 9.493, 17.678], [4.649, 1.416, 23.398], [7.235, 10.166, 24.505], [5.761, 6.668, 23.112], [1.858, 9.885, 10.352], [6.925, 2.831, 20.211], [1.387, 9.198, 17.641], [1.058, 9.449, 14.958], [4.479, 7.246, 10.887], [9.527, 1.819, 13.46], [5.204, 2.878, 15.516], [5.252, 5.825, 16.215], [0.722, 5.038, 14.482], [3.668, 9.858, 19.318], [4.275, 6.546, 14.357], [9.137, 10.253, 18.599], [7.797, 7.949, 16.618]]}, "run_times": ["melt and quench of 2 cells with the learned potential PET-MAD, 64 runs (157 atoms): 2,016 to 4,639 s each on 4 vCPUs (AMD EPYC, Intel Xeon).", "r²SCAN relaxation, 127 runs (157 atoms): 111 to 1,214 s each on 16 vCPUs (AMD EPYC, Intel Xeon).", "HSE06 single point, 4 runs (157 atoms): 427 to 659 s each on 16 vCPUs (AMD EPYC)."]}